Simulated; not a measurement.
{"series": "A vacancy of Ti, in a stack of amorphous HfO₂ and amorphous SiO₂ between TiN(001) electrodes with 1.7 more O per nm², by its depth", "what_changes": "its depth", "about": "These values are gathered from the members' own records, and the series may have further members that aren't given here. A pair of members is compared in the methods that have both. The methods disagree on it if two put it in opposite orders, each by more than any stated margin, and it's otherwise too close to tell if one is within that margin. Signs are counted likewise. A percentage is null where the mean size is within the margin. Agreement between methods doesn't show that they're right.", "quantities": [{"quantity": "the formation energy at the electrode's Fermi level, with atoms from their elements, in eV", "methods_and_checks": ["Plane-wave PAW DFT, with waves that fade out about a cutoff of 510 eV and end at 561, a shifted 2×2×1 k-mesh and 0.2 eV of Gaussian smearing, extrapolated to none. The meta-GGA r²SCAN relaxed all the atoms, and so did the screened hybrid HSE06 for a defect that was put over 3.5 Å into the oxide. The other values, with the meta-GGA LAK's and the GGA PBEsol's, are single points on r²SCAN's structures. Each functional's last run had a search for lower electronic states, and a free spin unless a note says otherwise. A hybrid gives the oxide the widest gap of these, and is the least suited to the metal. Against 10 measured barriers for electrons, in stacks with stoichiometric interfaces, HSE06 was 1.34 eV off on average (42% of their size), mostly too low. That failed our check, as it did no better between like cases than predicting no change. Against 8 measured barriers for electrons, in stacks with oxidised interfaces, HSE06 was 0.80 eV off on average (25% of their size), mostly too low. That failed our check, as it did no better between like cases than predicting no change. A defect's shift of the barrier had the measured sign in 9 of 9 cases in HSE06, as a median over sites, though 7 of those medians were under 0.1 eV. No formation energy or size of a shift was checked. The members also differ in their sites' own bonding. The cell is neutral, so any charge on the defect comes from the electrodes, whose Fermi level sets it. Every value is for this cell's 8.6 × 10¹³ defects per cm², with no correction to a lone defect. Inside the oxide that density favours smaller charges, lowers a positive defect's levels and raises a negative one's. No value has vibrations or temperature. The clean stack has fields of its own, which a charged defect feels: its bands fall towards the boundary between the oxides from both sides, by about 1.2 eV through the SiO₂. "], "members": [{"member": "4.2 Å inside the electrode from interface 1, where Ti58 had six N", "HSE06": 2.67, "LAK": 2.31, "r²SCAN": 3.0, "PBEsol": 3.58}, {"member": "in the electrode's outer plane at interface 1, where Ti118 had five N and one O", "HSE06": 3.63, "LAK": 3.22, "r²SCAN": 3.85, "PBEsol": 4.35}], "agreement": {"margin": 0.05, "all methods": {"on_each_member's_sign": {"agree": 2, "disagree": 0}, "on_each_pair's_order": {"agree": 1, "disagree": 0}}, "LAK against HSE06": {"on_each_member's_sign": {"agree": 2, "disagree": 0}, "on_each_pair's_order": {"agree": 1, "disagree": 0}, "mean_difference": -0.385, "mean_absolute_difference_as_percent_of_the_mean_size": 12.2, "mean_absolute_difference_in_changes_between_members_as_percent_of_their_mean_size": 5.2}, "r²SCAN against HSE06": {"on_each_member's_sign": {"agree": 2, "disagree": 0}, "on_each_pair's_order": {"agree": 1, "disagree": 0}, "mean_difference": 0.275, "mean_absolute_difference_as_percent_of_the_mean_size": 8.7, "mean_absolute_difference_in_changes_between_members_as_percent_of_their_mean_size": 11.5}, "PBEsol against HSE06": {"on_each_member's_sign": {"agree": 2, "disagree": 0}, "on_each_pair's_order": {"agree": 1, "disagree": 0}, "mean_difference": 0.815, "mean_absolute_difference_as_percent_of_the_mean_size": 25.9, "mean_absolute_difference_in_changes_between_members_as_percent_of_their_mean_size": 19.8}}}, {"quantity": "the shift of the electron barrier at the nearer interface, in eV", "methods_and_checks": ["Plane-wave PAW DFT, with waves that fade out about a cutoff of 510 eV and end at 561, a shifted 2×2×1 k-mesh and 0.2 eV of Gaussian smearing, extrapolated to none. The meta-GGA r²SCAN relaxed all the atoms, and so did the screened hybrid HSE06 for a defect that was put over 3.5 Å into the oxide. The other values, with the meta-GGA LAK's and the GGA PBEsol's, are single points on r²SCAN's structures. Each functional's last run had a search for lower electronic states, and a free spin unless a note says otherwise. A hybrid gives the oxide the widest gap of these, and is the least suited to the metal. Against 10 measured barriers for electrons, in stacks with stoichiometric interfaces, HSE06 was 1.34 eV off on average (42% of their size), mostly too low. That failed our check, as it did no better between like cases than predicting no change. Against 8 measured barriers for electrons, in stacks with oxidised interfaces, HSE06 was 0.80 eV off on average (25% of their size), mostly too low. That failed our check, as it did no better between like cases than predicting no change. A defect's shift of the barrier had the measured sign in 9 of 9 cases in HSE06, as a median over sites, though 7 of those medians were under 0.1 eV. No formation energy or size of a shift was checked. The members also differ in their sites' own bonding. The cell is neutral, so any charge on the defect comes from the electrodes, whose Fermi level sets it. Every value is for this cell's 8.6 × 10¹³ defects per cm², with no correction to a lone defect. Inside the oxide that density favours smaller charges, lowers a positive defect's levels and raises a negative one's. No value has vibrations or temperature. The clean stack has fields of its own, which a charged defect feels: its bands fall towards the boundary between the oxides from both sides, by about 1.2 eV through the SiO₂. "], "members": [{"member": "4.2 Å inside the electrode from interface 1, where Ti58 had six N", "HSE06": -0.04, "LAK": -0.03, "r²SCAN": -0.03, "PBEsol": -0.02}, {"member": "in the electrode's outer plane at interface 1, where Ti118 had five N and one O", "HSE06": 0.3, "LAK": 0.3, "r²SCAN": 0.29, "PBEsol": 0.26}], "agreement": {"margin": 0.02, "all methods": {"on_each_member's_sign": {"agree": 1, "disagree": 0, "too_close_to_tell": 1}, "on_each_pair's_order": {"agree": 1, "disagree": 0}}, "LAK against HSE06": {"on_each_member's_sign": {"agree": 2, "disagree": 0}, "on_each_pair's_order": {"agree": 1, "disagree": 0}, "mean_difference": 0.005, "mean_absolute_difference_as_percent_of_the_mean_size": 2.9, "mean_absolute_difference_in_changes_between_members_as_percent_of_their_mean_size": 2.9}, "r²SCAN against HSE06": {"on_each_member's_sign": {"agree": 2, "disagree": 0}, "on_each_pair's_order": {"agree": 1, "disagree": 0}, "mean_difference": 0.0, "mean_absolute_difference_as_percent_of_the_mean_size": 5.9, "mean_absolute_difference_in_changes_between_members_as_percent_of_their_mean_size": 5.9}, "PBEsol against HSE06": {"on_each_member's_sign": {"agree": 1, "disagree": 0, "too_close_to_tell": 1}, "on_each_pair's_order": {"agree": 1, "disagree": 0}, "mean_difference": -0.01, "mean_absolute_difference_as_percent_of_the_mean_size": 17.6, "mean_absolute_difference_in_changes_between_members_as_percent_of_their_mean_size": 17.6}}}]}